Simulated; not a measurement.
{"formula": "MoO2", "space_group": "P2_1/c", "property": "relaxed structure and formation energy", "method": {"name": "r²SCAN", "program": "dft", "known_error": "On oxides and halides in our tests, it missed measured formation enthalpies by 0.07 eV per atom and volumes by 1% on average."}, "notes": ["A learned potential took the relaxation's first steps, and DFT finished it. No distortion of lower symmetry was looked for, except any that an order of spins or orbitals brings, so the crystal may be unstable against one.", "The hull is built from a list of measured and predicted phases of these elements, in the same method. Most of those were relaxed by a learned potential and then loosely by DFT, which in a few left the potential's cell as it was.", "In our tests the cohesive energies of 22 transition metals missed by 0.4 eV per atom on average, and a compound carries its elements' errors in proportion.", "The states at the Fermi level are averaged over about 0.1 eV.", "A label such as O1 counts that element's sites, in the structure's order.", "The formation energy is relative to bcc Mo and O₂ molecules."], "values": {"formation_energy_eV_per_atom": -2.11, "energy_above_hull_meV_per_atom": 0, "cohesive_energy_eV_per_atom": 5.88, "band_gap_eV": 0.0, "states_at_fermi_level_per_eV_per_atom": 0.16, "unenhanced_sommerfeld_coefficient_mJ_per_K2_per_mol_of_atoms": 0.38, "density_g_per_cm3": 6.47, "volume_Å3_per_atom": 10.95, "magnetic_order": "none", "dimensions_of_bonding": 3, "is_polar": false, "nearest_neighbours_Å": {"Mo–O": 1.97}, "neighbours": {"Mo": "6 O at 1.97 to 2.08 Å and 1 Mo at 2.47 Å [MoO₆ octahedron, angles 83 to 103°]", "O1": "3 Mo (1 at 1.97, 1 at 1.98 and 1 at 1.99 Å)", "O2": "3 Mo (1 at 1.98, 1 at 2.07 and 1 at 2.08 Å)"}, "lowest_mixture_of_other_formulas": [{"formula": "Mo6O11", "space_group": "P-1", "share_of_atoms": 0.773, "formation_energy_eV_per_atom": -2.037, "structure_is_by_analogy": true}, {"formula": "Mo4O11", "space_group": "P2_1/c", "share_of_atoms": 0.227, "formation_energy_eV_per_atom": -2.113, "structure_is_from": "OQMD"}], "energy_above_that_mixture_meV_per_atom": -56}, "measured": ["The measured enthalpy of formation is −2.031 eV per atom, at room temperature, taken here to be of the form with space group P2_1/c (quoted by Friedrich et al., arXiv:1811.08952, 2018).", "Measurements find no magnetic order, from the magnetic susceptibility, on a powder (Katayama et al., arXiv:2008.04457, 2020).", "The measured heat capacity is 18.67 J/(K·mol of atoms), at 298 K (quoted by the CRC Handbook of Chemistry and Physics, 2000).", "The measured standard entropy is 15.43 J/(K·mol of atoms), at 298 K (quoted by the CRC Handbook of Chemistry and Physics, 2000).", "A measured enthalpy of formation is usually for about 298 K, and from the elements in their standard states. It includes zero-point motion and the heat that the compound and its elements take up from 0 K, which a calculated formation energy leaves out.", "Measured: cohesive energy 6.03 eV per atom (heats of formation).", "Measured: cohesive energy 5.9898 eV per atom (monoclinic, 0 K).", "Measured: density 6.47 g/cm³ (given as specific gravity).", "Measured: density 6.534 g/cm³.", "Measured: density 6.47 g/cm³ (distorted rutile).", "Measured: formation enthalpy -589 kJ/mol, or -2.03 eV/atom (monoclinic).", "Measured: formation enthalpy -586 kJ/mol (monoclinic, 298 K).", "Measured: formation enthalpy -2.035 eV/atom (298 K).", "Measured: volume 10.96 Å³/atom (diffraction).", "Measured: volume 10.83 Å³/atom (diffraction)."], "structure": {"cell": {"a": 5.536, "b": 4.873, "c": 5.636, "beta": 120.22}, "sites": [["Mo", "4e", 0.2297, 0.008, 0.213], ["O", "4e", 0.1123, 0.7177, 0.3771], ["O", "4e", 0.39, 0.1969, 0.5922]], "relaxed_in": "r²SCAN", "before_relaxation": {"source": "a calculated one from the Materials Project", "space_group": "P2_1/c", "cell": {"a": 5.541, "b": 4.869, "c": 5.641, "beta": 120.18}, "sites": [["Mo", "4e", 0.2299, 0.0078, 0.2132], ["O", "4e", 0.1118, 0.719, 0.3777], ["O", "4e", 0.3906, 0.1979, 0.5917]]}}, "notes_on_the_results": {"notes": ["Estimates put some other structures of this formula higher. They rest partly on a stored DFT result in the DFT code's r²SCAN, and partly on structures that a learned potential relaxed, and DFT didn't. The nearest are in space groups P4_2/mnm, Cmcm and I4/m, and are estimated to lie about 70, 185 and 230 meV per atom higher.", "The relaxed crystal is itself among the listed phases, one from the Materials Project, and the Materials Project or the COD lists a sample in its space group.", "No lower state came from starting with parallel or opposed spins.", "Its electrons could fill whole bands, but these overlap the next by at least 0.93 eV."]}, "run_times": {"relaxation_and_ground_state": ["r²SCAN single point, 3 runs (12 atoms): from 4 s (192 k-points, light settings) to 13 s (64 k-points, spin-polarised) on 4 vCPUs (AMD EPYC), summing to 22 s.", "r²SCAN single point, 8 runs: from 10 s to 51 s (both of those: 12 atoms, 192 k-points, spin-polarised, light settings) on 16 vCPUs, summing to 3.5 min.", "r²SCAN relaxation (12 atoms, 288 k-points, 6 steps): 40 s on 16 vCPUs (AMD EPYC).", "r²SCAN single point with band energies (12 atoms, 320 k-points, bands at 442 k-points): 20 s on 16 vCPUs (AMD EPYC).", "Together these used 74 vCPU-minutes."]}}